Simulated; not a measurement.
{"formula": "ZnWN2", "space_group": "P6_3/mmc", "property": "quasiparticle band gap", "method": {"name": "G₀W₀ from r²SCAN, without phonons or spin–orbit coupling, but for the values that name the coupling", "program": "dft", "known_error": "In our tests on nine chalcogenides, nitrides and silicides of early transition metals, G₀W₀ from r²SCAN missed the measured gap by 0.15 eV on average, and was usually too wide."}, "notes": ["For the gap with spin–orbit coupling, each band edge is moved as the coupling moves it in r²SCAN.", "The DFT code gives the quasiparticle levels, and our own scripts extrapolate them in plane waves and k-points and interpolate them onto a denser mesh of k-points.", "Coordinates of k are in the reciprocal axes of the conventional cell."], "values": {"band_gap_eV": 0.83, "gap_type": "indirect", "valence_top_at": "Γ", "conduction_bottom_at": "near k = (0.15, 0.15, 0)", "least_direct_gap_eV": 2.25, "least_direct_gap_at": "near k = (0.08, 0.07, 0)", "numerical_error_eV": 0.09, "quasiparticle_weight_at_valence_top": 0.78, "quasiparticle_weight_at_conduction_bottom": 0.8, "gap_between_the_same_states_in_r²SCAN_eV": 0.5, "gap_between_the_same_states_with_bare_exchange_eV": 5.5, "band_gap_with_spin_orbit_eV": 0.82, "least_direct_gap_with_spin_orbit_eV": 2.22}, "structure": {"cell": {"a": 2.904, "c": 10.768}, "sites": [["Zn", "2a", 0, 0, 0], ["W", "2c", "1/3", "2/3", 0.25], ["N", "4f", "1/3", "2/3", 0.6294]], "relaxed_in": "r²SCAN", "starting_structure": "a calculated one from the Open Quantum Materials Database"}, "ground_state": {"method": "r²SCAN", "program": "dft", "energy_above_hull_meV_per_atom": 35, "band_gap_eV": 0.5, "band_gap_with_spin_orbit_eV": 0.49, "magnetic_order": "none"}, "notes_on_the_results": {"notes": ["On 192 k-points, with the screening and the empty bands cut off at 100 eV, G₀W₀'s gap is an unconverged 0.73 eV. Extrapolating the mesh, from 98 and 192 points, changes that by 0.00 eV. Extrapolating the basis, by runs with harder PAW files and cutoffs of up to 400 eV on a coarser mesh, and by a remainder that is fitted to higher cutoffs in small cells, changes it by +0.09 eV. An edge lies between the mesh's points, where the correction is interpolated. The numerical error is about ±0.09 eV, mostly from carrying the basis's effect from the coarser mesh to the edge states.", "Spin–orbit coupling changes r²SCAN's gap by under 0.02 eV.", "The remaining notes are on the crystal's structure and ground state.", "Another structure of this formula, one built by analogy with a form of ZnMoN₂, in space group P6_3mc, lies 24 meV per atom below the crystal."]}, "run_times": {"this_property": ["G₀W₀@r²SCAN quasiparticle energies with their ground state, 6 runs (8 atoms): from 6 s (9 k-points, 215 bands, 100 eV screening cutoff) to 38 s (9 k-points, 1,486 bands, 400 eV screening cutoff) on 4 vCPUs (AMD EPYC), summing to 1.8 min.", "r²SCAN single point with band energies, 2 runs (8 atoms, 363 k-points): 5 s (bands at 34 k-points) and 5 s (bands at 3 k-points) on 4 vCPUs (AMD EPYC).", "r²SCAN+SOC single point with band energies (8 atoms, 243 k-points, with a search for the band edges over many further k-points): 6 s on 16 vCPUs (AMD EPYC).", "Together these used 9.3 vCPU-minutes."]}}